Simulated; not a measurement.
{"material": "amorphous SiO₂/largely crystalline HfO₂ with an oxide layer of 75% La and 25% Sn", "family": "dipole layers between amorphous silica and largely crystalline hafnia", "design": {"dopant": "Sn", "codopant": "La", "share": 75}, "added_cations_1e14_per_cm2": {"La": 5.44, "Sn": 1.81}, "method": "Learned potentials made this structure. NEP89 quenched the two films, and PET-MAD relaxed them, and then, with every mass set to 25 u, melted the middle of the stack at 5000 K, held it at 3200 K for 4.5 ps, cooled it to 1400 K in 9 ps and then to 100 K, and relaxed it. r²SCAN at 500 eV (PAW, Γ point, dipole correction) then relaxed it for up to 12 steps, towards 0.12 eV/Å. Atoms tagged 0 stayed where the potentials put them, and those tagged 2 moved as one body. The undoped stacks' and crystalline oxides' values were calculated beforehand in the DFT code, with the same PAW files. A threshold shift is the vacuum step of a blank, which is the same stack with a layer of HfO₂, less this stack's.", "check_against_measurements": "This method missed its check: for six elements, differences between mean shifts were 0.32 V off, where 0.25 was allowed and predicting no change gives 0.44. That supports a large change's direction, and not its size. The other quantities are unchecked. No measured shift was compared for Sn.", "limits": "There is no silicon channel, gate metal or fixed charge, and the layer was put at the interface by hand. The potentials have no explicit long-range electrostatics. PET-MAD's energies favour large dipoles more than r²SCAN's do, so it probably exaggerates differences between layers. The slab's free faces can set its gap. The melt's height is fixed by an assumed volume for each oxide, which the added thickness mostly repeats.", "note": "This is one small glass. Its step scatters from glass to glass by 0.6 to 1.2 V, depending on the layer, so only the mean of many is a prediction. A state's shares are as the DFT code divides it among the atoms, and another division would give other shares.", "zero_of_the_shifts": "The blank only adds HfO₂ to HfO₂, which should shift nothing, yet its vacuum step lies 0.26 ± 0.05 V from that of the stack with no layer, for an unknown cause. So the zero of these shifts is unsure by about that much, and those from the blank were mostly more negative than the measured ones.", "threshold_shift_of_all_cells_V": {"mean": -0.511, "standard_error": 0.065, "cells": 123, "mean_from_the_stack_with_no_layer": -0.237}, "r2SCAN": {"vacuum_step_hafnia_less_silica_eV": -1.232, "slab_gap_eV": 3.708, "highest_filled_state_shares": {"O": 0.94, "Si": 0.0, "Hf": 0.03, "Sn": 0.0, "La": 0.02}, "lowest_empty_state_shares": {"O": 0.57, "Si": 0.05, "Hf": 0.04, "Sn": 0.29, "La": 0.05}, "threshold_shift_V": -0.771, "largest_force_left_eV_per_angstrom": 0.108, "dopants": {"La": {"effective_coordination_number": 5.5, "oxygen_bond_angstrom": 2.416, "share_of_its_oxygens_on_Si": 0.54, "share_of_its_oxygens_on_Hf": 0.54}, "Sn": {"effective_coordination_number": 4.75, "oxygen_bond_angstrom": 2.023, "share_of_its_oxygens_on_Si": 0.5, "share_of_its_oxygens_on_Hf": 0.5}}, "Si_O_Si_bridges": 39, "oxygens_on_one_Si": 18, "O_O_bonds": 0}, "structure_from_the_learned_potentials": {"cell_angstrom": [10.5, 10.5, 30.0], "elements": "O O Si O Si Si Si O O O O Si O O O O O O O Si O Si O Si O Si Si O O Si O Si O O O O O Si O O Si O Si Si O O Si O O O O Si Si O O O Si O Si O O O O O O O O Si O Si Si O Hf O O Hf O Hf O O Hf O Hf O O O O O Hf Hf O O Hf O O O O Hf O O Hf O O O O O O O Hf Hf O O O O Hf O Hf O Hf Hf O O Hf Hf Hf O O Hf O O Hf O Hf O O O O Hf O Hf O O O O Sn O O O O La La O La O La La O O O Sn O La O O O", "tags": "011100011011011010010101011011011011110001000101111110110001100010011101221111111222212112211211212112111122122121222221122211212222211122112121111111111111111111111", "positions_angstrom": [[1.367, 3.552, 9.162], [0.838, 5.586, 10.871], [6.844, 4.952, 9.701], [7.617, 3.802, 10.539], [2.68, 0.043, 7.367], [1.785, 3.06, 7.666], [7.221, 2.867, 6.051], [4.216, 7.217, 15.774], [6.604, 9.53, 11.685], [1.906, 1.447, 7.599], [3.173, 1.841, 12.032], [6.131, 6.09, 12.494], [5.672, 4.278, 8.754], [2.924, 8.449, 13.876], [4.69, 6.652, 13.094], [3.459, 10.0, 8.713], [3.294, 2.612, 15.916], [0.466, 3.497, 6.741], [2.461, 7.602, 8.693], [4.408, 3.452, 15.154], [6.526, 1.433, 5.65], [6.846, 8.818, 13.101], [8.234, 2.994, 7.403], [7.53, 10.302, 10.595], [9.153, 5.465, 6.673], [3.869, 3.297, 12.175], [6.916, 2.655, 11.406], [6.089, 9.77, 6.884], [7.02, 1.309, 10.589], [4.32, 7.789, 14.292], [8.081, 5.749, 8.992], [0.089, 9.63, 11.019], [0.803, 2.968, 11.609], [5.876, 3.805, 6.264], [1.301, 1.57, 13.754], [0.179, 8.48, 12.199], [5.375, 3.074, 11.662], [1.438, 4.144, 10.66], [10.291, 7.312, 7.986], [7.688, 7.738, 7.461], [4.943, 3.433, 7.575], [10.441, 8.08, 18.504], [8.811, 6.591, 7.794], [9.366, 3.856, 6.521], [3.839, 0.305, 6.219], [3.676, 8.289, 10.821], [5.399, 0.698, 6.616], [3.035, 4.323, 11.208], [3.796, 3.937, 13.677], [9.913, 6.407, 14.527], [6.091, 5.839, 10.889], [10.289, 5.651, 15.976], [6.961, 3.409, 14.073], [5.242, 8.067, 8.674], [8.026, 3.531, 15.229], [8.07, 9.459, 13.929], [3.756, 8.474, 9.245], [8.5, 3.417, 5.131], [6.584, 8.789, 8.051], [4.316, 10.357, 16.68], [6.596, 7.635, 17.045], [1.533, 9.385, 7.071], [3.312, 3.668, 7.364], [7.314, 9.8, 9.1], [3.625, 8.671, 18.684], [0.505, 9.265, 9.463], [5.182, 1.82, 7.806], [1.56, 1.647, 12.186], [6.574, 4.819, 13.375], [4.16, 10.19, 18.275], [1.046, 8.33, 8.249], [1.111, 0.323, 11.405], [8.494, 9.651, 23.334], [4.996, 0.586, 24.861], [0.119, 10.006, 14.967], [1.848, 7.395, 17.925], [6.453, 2.844, 18.746], [3.23, 1.884, 20.775], [9.338, 6.7, 20.216], [4.532, 6.765, 20.736], [10.269, 4.894, 20.317], [10.241, 5.519, 23.053], [1.489, 4.4, 23.338], [3.244, 0.263, 23.05], [3.242, 5.51, 23.043], [6.692, 5.63, 18.719], [10.244, 0.268, 23.042], [5.688, 2.538, 14.63], [10.198, 10.023, 17.351], [6.744, 6.986, 24.435], [1.492, 0.585, 24.863], [8.997, 8.535, 16.376], [6.928, 9.891, 20.268], [1.489, 3.027, 24.812], [1.018, 5.183, 18.82], [0.793, 1.273, 16.747], [4.988, 3.028, 24.816], [10.389, 8.532, 20.524], [3.241, 2.984, 22.856], [8.184, 9.492, 18.519], [6.554, 2.804, 20.686], [8.491, 5.838, 24.869], [5.145, 1.554, 21.129], [1.599, 9.167, 17.003], [1.487, 4.662, 21.301], [3.158, 3.418, 19.548], [10.242, 8.241, 22.856], [6.742, 8.24, 22.852], [6.54, 6.088, 20.722], [10.243, 6.989, 24.44], [4.993, 5.837, 24.858], [7.923, 1.302, 20.644], [10.244, 2.992, 22.855], [8.643, 0.971, 16.664], [3.244, 6.983, 24.431], [3.243, 8.236, 22.847], [10.244, 1.735, 24.436], [6.744, 0.267, 23.044], [6.744, 1.733, 24.44], [3.405, 8.48, 20.747], [8.79, 9.537, 21.236], [8.494, 0.585, 24.862], [1.493, 9.65, 23.334], [3.243, 1.733, 24.44], [10.026, 1.368, 20.7], [5.173, 4.448, 21.138], [8.492, 8.28, 24.808], [3.108, 5.329, 20.183], [4.992, 8.278, 24.805], [8.495, 3.027, 24.81], [4.992, 4.395, 23.337], [6.744, 5.514, 23.046], [8.493, 4.402, 23.34], [6.987, 7.865, 19.966], [3.518, 5.925, 18.219], [8.094, 4.497, 21.082], [1.495, 8.279, 24.806], [4.994, 9.649, 23.334], [5.073, 9.486, 21.21], [8.293, 7.432, 18.22], [1.495, 5.838, 24.864], [5.565, 8.901, 14.13], [6.738, 2.988, 22.859], [10.481, 10.492, 19.388], [9.721, 8.379, 14.412], [9.086, 5.815, 17.115], [1.364, 1.625, 21.268], [1.586, 9.382, 21.255], [3.221, 0.683, 19.139], [6.821, 9.972, 16.504], [9.816, 1.902, 14.854], [5.167, 4.567, 16.079], [2.223, 7.049, 11.942], [9.076, 10.214, 11.022], [2.454, 0.064, 15.28], [8.092, 3.498, 17.585], [1.936, 7.142, 20.099], [7.645, 2.498, 12.872], [9.927, 3.021, 19.504], [5.225, 6.21, 17.219], [7.204, 7.261, 12.829], [1.747, 3.217, 17.559], [5.739, 10.335, 18.691], [0.066, 4.033, 15.932], [1.184, 6.357, 16.394]]}, "structure_after_r2SCAN": {"cell_angstrom": [10.5, 10.5, 30.0], "elements": "O O Si O Si Si Si O O O O Si O O O O O O O Si O Si O Si O Si Si O O Si O Si O O O O O Si O O Si O Si Si O O Si O O O O Si Si O O O Si O Si O O O O O O O O Si O Si Si O Hf O O Hf O Hf O O Hf O Hf O O O O O Hf Hf O O Hf O O O O Hf O O Hf O O O O O O O Hf Hf O O O O Hf O Hf O Hf Hf O O Hf Hf Hf O O Hf O O Hf O Hf O O O O Hf O Hf O O O O Sn O O O O La La O La O La La O O O Sn O La O O O", "tags": "011100011011011010010101011011011011110001000101111110110001100010011101221111111222212112211211212112111122122121222221122211212222211122112121111111111111111111111", "positions_angstrom": [[1.367, 3.552, 9.162], [0.883, 5.625, 10.844], [6.861, 4.94, 9.68], [7.712, 3.807, 10.453], [2.68, 0.043, 7.367], [1.785, 3.06, 7.666], [7.221, 2.867, 6.051], [4.359, 7.222, 15.772], [6.642, 9.58, 11.688], [1.906, 1.447, 7.599], [3.29, 1.872, 11.726], [6.256, 6.073, 12.449], [5.672, 4.278, 8.754], [3.096, 8.431, 13.834], [4.838, 6.606, 13.108], [3.459, 10.0, 8.713], [3.582, 2.552, 15.811], [0.466, 3.497, 6.741], [2.461, 7.602, 8.693], [4.633, 3.422, 15.002], [6.526, 1.433, 5.65], [6.984, 8.793, 13.041], [8.234, 2.994, 7.403], [7.564, 10.315, 10.578], [9.153, 5.465, 6.673], [3.978, 3.313, 12.023], [7.024, 2.658, 11.316], [6.089, 9.77, 6.884], [7.077, 1.322, 10.488], [4.479, 7.761, 14.274], [8.081, 5.749, 8.992], [0.124, 9.661, 10.996], [0.89, 3.008, 11.611], [5.876, 3.805, 6.264], [1.628, 1.587, 13.64], [0.27, 8.506, 12.163], [5.494, 3.111, 11.554], [1.485, 4.187, 10.64], [10.291, 7.312, 7.986], [7.688, 7.738, 7.461], [4.943, 3.433, 7.575], [10.787, 8.013, 18.283], [8.811, 6.591, 7.794], [9.366, 3.856, 6.521], [3.839, 0.305, 6.219], [3.686, 8.299, 10.82], [5.399, 0.698, 6.616], [3.1, 4.385, 11.138], [3.931, 3.866, 13.555], [10.216, 6.408, 14.3], [6.111, 5.818, 10.857], [10.602, 5.627, 15.73], [7.177, 3.395, 13.96], [5.242, 8.067, 8.674], [8.273, 3.511, 15.083], [8.242, 9.412, 13.833], [3.756, 8.474, 9.245], [8.5, 3.417, 5.131], [6.584, 8.789, 8.051], [4.664, 10.308, 16.452], [6.925, 7.566, 16.802], [1.533, 9.385, 7.071], [3.312, 3.668, 7.364], [7.314, 9.8, 9.1], [4.005, 8.592, 18.438], [0.505, 9.265, 9.463], [5.182, 1.82, 7.806], [1.712, 1.671, 12.058], [6.777, 4.808, 13.285], [4.521, 10.117, 18.04], [1.046, 8.33, 8.249], [1.129, 0.373, 11.335], [8.891, 9.568, 23.08], [5.393, 0.503, 24.607], [0.354, 10.013, 14.786], [2.198, 7.329, 17.674], [6.805, 2.79, 18.507], [3.618, 1.774, 20.532], [9.657, 6.65, 20.009], [4.944, 6.711, 20.523], [10.634, 4.863, 20.091], [10.639, 5.436, 22.799], [1.887, 4.317, 23.084], [3.641, 0.18, 22.796], [3.64, 5.427, 22.789], [7.052, 5.576, 18.497], [10.641, 0.185, 22.788], [5.905, 2.51, 14.476], [10.505, 10.002, 17.154], [7.141, 6.903, 24.181], [1.889, 0.502, 24.608], [9.316, 8.49, 16.181], [7.309, 9.836, 20.025], [1.886, 2.944, 24.558], [1.264, 5.183, 18.54], [1.07, 1.255, 16.581], [5.386, 2.945, 24.562], [10.775, 8.472, 20.284], [3.639, 2.901, 22.602], [8.54, 9.457, 18.286], [6.937, 2.732, 20.444], [8.888, 5.756, 24.614], [5.538, 1.491, 20.902], [1.91, 9.139, 16.815], [1.862, 4.629, 21.051], [3.505, 3.349, 19.368], [10.64, 8.158, 22.601], [7.14, 8.157, 22.598], [6.952, 6.045, 20.492], [10.641, 6.906, 24.186], [5.39, 5.754, 24.603], [8.322, 1.248, 20.4], [10.641, 2.909, 22.6], [8.945, 0.97, 16.473], [3.641, 6.9, 24.177], [3.64, 8.153, 22.593], [10.642, 1.652, 24.182], [7.142, 0.184, 22.79], [7.141, 1.65, 24.186], [3.787, 8.406, 20.492], [9.157, 9.441, 20.997], [8.892, 0.502, 24.608], [1.89, 9.567, 23.08], [3.641, 1.65, 24.186], [10.426, 1.324, 20.494], [5.571, 4.392, 20.896], [8.89, 8.197, 24.554], [3.539, 5.256, 20.015], [5.39, 8.195, 24.551], [8.892, 2.944, 24.556], [5.39, 4.312, 23.083], [7.141, 5.432, 22.792], [8.891, 4.319, 23.086], [7.326, 7.823, 19.708], [3.856, 5.83, 18.058], [8.484, 4.406, 20.819], [1.892, 8.196, 24.552], [5.392, 9.566, 23.08], [5.442, 9.428, 20.97], [8.635, 7.384, 17.981], [1.892, 5.755, 24.61], [5.737, 8.848, 14.103], [7.135, 2.905, 22.605], [10.839, 10.438, 19.186], [9.957, 8.38, 14.223], [9.41, 5.787, 16.87], [1.763, 1.551, 21.072], [1.981, 9.319, 21.007], [3.572, 0.595, 18.905], [7.137, 9.95, 16.294], [10.085, 1.896, 14.657], [5.384, 4.595, 15.84], [2.323, 6.994, 11.978], [9.105, 10.211, 11.019], [2.735, 0.077, 15.144], [8.487, 3.458, 17.418], [2.317, 7.065, 19.871], [7.812, 2.479, 12.741], [10.368, 2.961, 19.283], [5.545, 6.17, 17.05], [7.34, 7.254, 12.698], [2.023, 3.197, 17.405], [6.089, 10.276, 18.471], [0.364, 4.01, 15.68], [1.509, 6.323, 16.132]]}, "run_times": ["melt and quench of 2 cells with the learned potential PET-MAD, 64 runs (165 atoms): 2,073 to 5,273 s each on 4 vCPUs (AMD EPYC, Intel Xeon).", "r²SCAN relaxation, 128 runs (165 atoms): 131 to 2,076 s each on 16 vCPUs (AMD EPYC, Intel Xeon).", "HSE06 single point, 4 runs (165 atoms): 405 to 463 s each on 16 vCPUs (AMD EPYC)."]}